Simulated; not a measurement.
{"formula": "Sr3Sb4", "space_group": "Fdd2", "property": "band gap under pressure", "method": {"name": "r²SCAN+rVV10, from cells of slightly less and more volume with the shape and atoms relaxed, at 0 K", "program": "dft", "known_error": "In our tests of r²SCAN on nine mostly stiff crystals without moments, the gap's dE/d ln V was on average 1.0 eV from the measured one and its dE/dP 7 meV per GPa, though a soft crystal's error per GPa can be many times that."}, "notes": ["The slopes leave out spin–orbit coupling, which can change them."], "caution": "The crystal's structure or ground state is in some doubt; see the notes after the results.", "structure": {"cell": {"a": 16, "b": 19.016, "c": 6.353}, "sites": [["Sr", "8a", 0, 0, 0], ["Sr", "16b", 0.0064, 0.1663, 0.4491], ["Sb", "16b", 0.081, 0.3324, 0.4534], ["Sb", "16b", 0.091, 0.4928, 0.0069]], "relaxed_in": "r²SCAN+rVV10", "starting_structure": "a calculated one, made by putting other elements into a structure from the Materials Project or the Crystallography Open Database and relaxing it with the learned potential PET-OMat"}, "values": {"gap_slope_with_pressure_meV_per_GPa": -56.4, "gap_slope_with_log_volume_eV": 1.93, "least_direct_gap_slope_with_log_volume_eV": 2.25, "hydrostatic_bulk_modulus_GPa": 34.3}, "ground_state": {"method": "r²SCAN+rVV10", "program": "dft", "energy_above_hull_meV_per_atom": 11, "band_gap_eV": 0.46, "band_gap_with_spin_orbit_eV": 0.39, "magnetic_order": "none"}, "notes_on_the_results": {"notes": ["With 2% less and more volume (steps of 0.02 in ln V), and the shape and atoms relaxed, the pressure changes by +0.72 and −0.65 GPa, which is a bulk modulus of 34.3 GPa. Each 1% of volume changes a by 0.35%, b by 0.29% and c by 0.37%.", "The r²SCAN+rVV10 gap changes by −39 meV when squeezed and by +38 meV when stretched, so dE/d ln V is 1.93 eV and dE/dP is −56.4 meV per GPa.", "The least direct gap changes by −47 meV when squeezed and by +44 meV when stretched, so its dE/d ln V is 2.25 eV and its dE/dP is −65.7 meV per GPa.", "The remaining notes are on the crystal's structure and ground state.", "In r²SCAN+rVV10, a gap as narrow as this crystal's is often half the real one, or less."]}, "run_times": {"this_property": ["r²SCAN+rVV10 relaxation in a fixed cell, 6 runs (14 atoms, 81 k-points): from 21 s (3 steps) to 41 s (4 steps) on 16 vCPUs (Intel Xeon), summing to 3.0 min.", "r²SCAN+rVV10 single point with band energies, 3 runs (14 atoms, 48 k-points, bands at 38 k-points): 18 to 29 s each on 16 vCPUs (Intel Xeon), summing to 73 s.", "Together these used 67 vCPU-minutes."]}}